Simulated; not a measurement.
{"formula": "Na3UTi2S6", "space_group": "C2/m", "property": "altermagnetism and spin splitting", "method": {"name": "r²SCAN", "program": "dft", "known_error": "Its classing of a given order agreed with a second analysis for all 137 antiferromagnets in our tests, so it is as sure as the calculated order and structure."}, "notes": ["These values belong to the calculated collinear order, which may well not be the real one, and another order would have others.", "The values leave out spin–orbit coupling.", "The remaining notes are on the crystal's structure and ground state.", "A partly filled 5f shell has several states in r²SCAN, and a calculation can end in one that is up to 0.1 eV per atom above the lowest, with another gap and another ranking of the magnetic orders.", "The moments on uranium are the spins alone, without the orbital moment, which opposes the spin and is usually as large or larger. The real moments on uranium, and their order, may be quite different, or they may vanish.", "r²SCAN puts the filled 5f levels of uranium too high and the empty ones too low, which can close a gap.", "Without a U, r²SCAN can turn an insulating sulfide or selenide with moments into a metal, as r²SCAN did GaV₄S₈ in our tests, though most such metals had no gap in HSE06 either.", "r²SCAN can give a metal moments that are too large, or that the real one lacks, and can choose the wrong order."], "caution": "The crystal's structure or ground state is in some doubt; see the notes after the results.", "values": {"is_altermagnet": false, "largest_spin_moment_within_a_sphere_μB": 2.1}, "structure": {"cell": {"a": 6.481, "b": 11.224, "c": 6.968, "beta": 107.98}, "sites": [["Na", "2a", 0, 0, 0], ["Na", "4g", 0, 0.3375, 0], ["U", "2d", 0, 0.5, 0.5], ["Ti", "4h", 0, 0.1724, 0.5], ["S", "4i", 0.2186, 0, 0.7149], ["S", "8j", 0.2519, 0.3245, 0.72]], "relaxed_in": "r²SCAN", "starting_structure": "a calculated one from the Alexandria database"}, "ground_state": {"method": "r²SCAN", "program": "dft", "energy_above_hull_meV_per_atom": 18, "magnetic_order": "antiferromagnetic", "kind_of_order_is_decided_in_this_method": false}, "notes_on_the_results": {"notes": ["In the calculated order, spins are parallel out to 6.48 Å, and opposed in all of the Ti–Ti pairs at 6.94 Å and in all at 6.97 Å. The real crystal's pattern can be another.", "It isn't an altermagnet, since a translation takes one spin's atoms to the other's, which makes the two spins' bands the same at every k-point. None of the orders that were searched is one.", "The remaining notes are on the crystal's structure and ground state.", "The magnetic order is undecided, since the lowest states are too close to rank with confidence."]}}